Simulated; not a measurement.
{"formula": "SrCuO2", "space_group": "Cmcm", "property": "phonon spectrum", "method": {"name": "harmonic phonons by finite displacements in r²SCAN", "program": "The DFT code for the forces and phonopy 4.13 for the interpolation, with our own scripts for the force constants and sums", "known_error": "In our tests of r²SCAN on magnetic insulators, mostly with a U, the highest optical frequency at Γ, without any longitudinal shift, was typically 1% from the measured one and at worst 35% (17 crystals), and the entropy, which lacks the spins' part, up to 22% too low (4)."}, "notes": ["The force constants are from frozen waves at 12 distinct wavevectors, on a superlattice that is at least 10 Å across.", "Its magnetic state has less symmetry than its space group, as has any distortion that comes with it, which can split modes, and where it makes two kinds of one named point, the softer is listed.", "The LO–TO splitting is from Born charges and ε∞ found by perturbation theory with PBEsol+U, on the crystal as relaxed in PBEsol+U, with a U of 7 eV on Cu, so the longitudinal modes and the highest frequency are less sure than the rest.", "The optical frequencies at Γ are without the shift of the longitudinal modes.", "The sums over the modes are given whether or not the crystal survives to each temperature, and leave out anharmonicity, thermal expansion and the spins' part.", "An instability between the calculated wavevectors could be missed, as could a weak one to a uniform strain.", "The Debye temperature is that of a Debye spectrum with the same mean frequency, and can lie far from the usual one, which rests on the sound waves.", "Wavevectors q are in the reciprocal axes of the conventional cell. After ≡ comes the shortest equivalent one.", "The remaining notes are on the crystal's structure and ground state.", "r²SCAN can choose the wrong magnetic order, or give one to a crystal that really has none."], "caution": "Some of these results are doubtful; see the notes after them.", "structure": {"cell": {"a": 3.591, "b": 16.225, "c": 3.913}, "sites": [["Sr", "4c", 0, 0.168, 0.25], ["Cu", "4c", 0, 0.4385, 0.25], ["O", "4c", 0, 0.3211, 0.25], ["O", "4c", 0, 0.5554, 0.25]], "relaxed_in": "r²SCAN", "starting_structure": "a calculated one from the Materials Project"}, "values": {"has_imaginary_modes": false, "highest_frequency_cm-1": 629, "optical_frequencies_at_gamma_cm-1": [83, 116, 139, 147, 148, 174, 185, 193, 210, 222, 244, 257, 293, 301, 308, 504, 507, 533, 565, 568, 569], "highest_longitudinal_frequency_at_gamma_cm-1": 628, "frequencies_at_zone_boundary_cm-1": {"q = (1, 0, 0) ≡ (0, 1, 0)": [35, 58, 71, 80, 126, 137, 146, 147, 152, 196, 206, 207, 207, 244, 271, 299, 301, 305, 504, 524, 537, 565, 607, 628], "q = (1/2, 1/2, 0)": [80, 101, 106, 109, 110, 118, 154, 157, 204, 207, 213, 257, 276, 283, 320, 321, 339, 362, 501, 502, 515, 548, 560, 563], "q = (0, 0, 1/2)": [91, 91, 129, 129, 142, 142, 164, 166, 201, 201, 206, 207, 259, 260, 289, 291, 328, 331, 430, 433, 527, 528, 550, 552], "q = (1, 0, 1/2) ≡ (0, 1, 1/2)": [92, 92, 125, 125, 135, 136, 161, 162, 210, 210, 212, 213, 255, 256, 290, 293, 344, 346, 403, 404, 516, 521, 571, 572], "q = (1/2, 1/2, 1/2)": [110, 111, 137, 138, 156, 156, 172, 172, 190, 192, 250, 250, 270, 271, 290, 291, 314, 316, 401, 403, 513, 518, 543, 544]}, "dispersion_cm-1": {"(ζ, 0, 0)": {"ζ = 0": [0, 0, 0, 83, 116, 139, 148, 152, 185, 193, 210, 220, 222, 244, 257, 293, 308, 396, 504, 507, 533, 565, 568, 569], "ζ = 1/4*": [36, 58, 89, 113, 115, 130, 151, 155, 192, 200, 209, 254, 259, 265, 283, 297, 314, 390, 499, 505, 517, 551, 567, 570], "ζ = 1/2*": [84, 101, 101, 109, 110, 120, 153, 158, 203, 207, 213, 257, 276, 285, 320, 321, 336, 364, 501, 502, 514, 548, 561, 563], "ζ = 3/4*": [75, 83, 90, 94, 120, 134, 146, 170, 174, 190, 206, 244, 260, 270, 301, 307, 313, 334, 501, 506, 515, 567, 572, 594], "ζ = 1": [35, 58, 71, 80, 126, 137, 146, 147, 152, 196, 206, 207, 207, 244, 271, 299, 301, 305, 504, 524, 537, 565, 607, 628]}, "(0, ζ, 0)": {"ζ = 0": [0, 0, 0, 83, 116, 139, 147, 148, 174, 185, 210, 221, 222, 244, 257, 293, 301, 308, 504, 533, 557, 565, 568, 628], "ζ = 1/4*": [10, 20, 35, 79, 112, 141, 148, 148, 176, 184, 210, 216, 221, 244, 260, 294, 301, 308, 504, 533, 548, 565, 578, 628], "ζ = 1/2*": [20, 40, 69, 72, 103, 144, 147, 150, 176, 182, 208, 210, 217, 244, 266, 296, 301, 307, 504, 531, 539, 565, 592, 629], "ζ = 3/4*": [30, 58, 63, 91, 102, 146, 147, 151, 158, 191, 206, 208, 212, 244, 269, 298, 301, 306, 504, 526, 537, 565, 603, 629], "ζ = 1": [35, 58, 71, 80, 126, 137, 146, 147, 152, 196, 206, 207, 207, 244, 271, 299, 301, 305, 504, 524, 537, 565, 607, 628]}, "(0, 0, ζ)": {"ζ = 0": [0, 0, 0, 83, 116, 147, 148, 151, 174, 185, 193, 210, 222, 244, 257, 301, 308, 322, 507, 533, 556, 565, 568, 569], "ζ = 1/8*": [25, 47, 69, 87, 120, 147, 147, 148, 176, 190, 190, 224, 226, 237, 258, 299, 317, 322, 500, 511, 536, 558, 566, 585], "ζ = 1/4*": [48, 89, 98, 122, 129, 143, 147, 150, 182, 194, 197, 221, 232, 252, 263, 292, 321, 333, 474, 477, 525, 549, 557, 577], "ζ = 3/8*": [71, 103, 117, 132, 139, 146, 146, 169, 191, 201, 205, 210, 242, 274, 279, 279, 322, 339, 444, 447, 526, 534, 553, 558], "ζ = 1/2": [91, 91, 129, 129, 142, 142, 164, 166, 201, 201, 206, 207, 259, 260, 289, 291, 328, 331, 430, 433, 527, 528, 550, 552]}}, "density_of_states": {"bin_width_cm-1": 40, "percent_of_modes": [0, 3, 10, 16, 10, 8, 12, 8, 7, 0, 3, 3, 4, 10, 5, 0]}, "mean_frequency_cm-1": 279, "mean_frequency_by_element_cm-1": {"Sr": 145, "Cu": 226, "O": 373}, "debye_temperature_of_the_mean_frequency_K": 536, "widest_gap_cm-1": 0, "zero_point_energy_meV_per_atom": 52.0, "vibrational_free_energy_meV_per_atom": {"50 K": 52, "100 K": 50, "200 K": 38, "298 K": 18, "600 K": -84, "1000 K": -276}, "vibrational_entropy_J_per_K_mol_atoms": {"50 K": 1.5, "100 K": 6.3, "200 K": 16.1, "298 K": 23.9, "600 K": 39.7, "1000 K": 52.1}, "isochoric_heat_capacity_J_per_K_mol_atoms": {"50 K": 3.8, "100 K": 10.3, "200 K": 17.8, "298 K": 21.0, "600 K": 23.8, "1000 K": 24.5}, "isochoric_specific_heat_at_298_K_J_per_g_K": 0.458, "mean_on_site_force_constant_N_per_m": {"Sr": 122, "Cu": 252, "O": 150}, "rms_displacement_along_one_axis_at_298_K_Å": null, "rms_displacement_along_one_axis_at_0_K_Å": null, "rms_displacement_by_axis_at_298_K_Å": null}, "measured": ["The measured highest infrared-active phonon that isn't an LO mode is 580 cm⁻¹, at room temperature, by infrared reflectivity, on a single crystal (Popović et al., arXiv:cond-mat/0010221, 2000).", "A measured frequency includes anharmonicity, which a harmonic one leaves out, and a mode that the measurement doesn't see can lie higher.", "Measured: highest zone-centre phonon 580 cm⁻¹ (single crystal, polarized far-infrared reflectivity fit)."], "ground_state": {"method": "r²SCAN", "program": "dft", "energy_above_hull_meV_per_atom": 0, "magnetic_order": "antiferromagnetic"}, "notes_on_the_results": {"notes": ["No mode is imaginary at the wavevectors that were calculated. Between them the interpolation dips to 5i cm⁻¹ in a few modes, which is probably its own error.", "The zone's boundary is listed only where a wave doubles the cell. The softest mode there has 55% of its kinetic energy on Sr, 23% on Cu and 22% on O, and moves the atoms mostly along a. O moves furthest.", "The spectrum has no gap wider than 6 cm⁻¹.", "The displacements are unsettled and may be far off, and the sums at 50 to 200 K are less sure than the rest, since they rest on the longest waves, which the interpolation makes too soft.", "The forces are those of its calculated antiferromagnetic order at 0 K.", "The dispersion's lines are in the reciprocal axes of the conventional cell, and run from Γ up to the wave that doubles the primitive cell. A point with * is interpolated, which is least sure for the lowest branches, and can make a real mode imaginary. At ζ = 0 the longitudinal modes have their shift for that direction. The moments make some equivalent directions unlike. Each line is only one of those, and its indices don't say which. Here the interpolation may well make the lowest modes too soft.", "The remaining notes are on the crystal's structure and ground state.", "Without a U, the gap in r²SCAN of a compound with moments on an open d shell can be several times too narrow."]}, "run_times": {"this_property": ["r²SCAN single point, 157 runs (spin-polarised): from 15 s (16 atoms, 144 k-points) to 81 s (32 atoms, 72 k-points) on 16 vCPUs (AMD EPYC), summing to 1.9 h.", "PBEsol+U single point, 4 runs (16 atoms, spin-polarised): from 9 s (24 k-points, light settings) to 21 s (60 k-points) on 4 vCPUs (AMD EPYC), summing to 60 s.", "PBEsol+U single point (16 atoms, 196 k-points, spin-polarised): 14 s on 16 vCPUs (AMD EPYC).", "PBEsol+U search for the lowest filling of the orbitals, 2 runs (16 atoms, 12 k-points, spin-polarised, light settings): 6 to 13 s each on 4 vCPUs (AMD EPYC).", "PBEsol+U relaxation (16 atoms, 60 k-points, spin-polarised, 6 steps): 15 s on 16 vCPUs (AMD EPYC).", "PBEsol+U single point with band energies, 3 runs (16 atoms, 196 k-points, spin-polarised): from 19 s (bands at 60 k-points) to 30 s (bands at 191 k-points) on 16 vCPUs (AMD EPYC), summing to 73 s.", "PBEsol+U DFPT permittivity and Born charges with their ground state (16 atoms, 120 k-points, further k-points of its own for the field's response, spin-polarised): 3.2 min on 16 vCPUs (AMD EPYC).", "phonopy, phonon spectrum and thermal properties from given force constants (8 atoms): 4 s on 4 vCPUs (Intel Xeon).", "phonopy, phonon density of states from given force constants (8 atoms): 2 s on 4 vCPUs (Intel Xeon).", "phonopy, phonon dispersion from given force constants (8 atoms): 2 s on 4 vCPUs (Intel Xeon).", "Together these used 32 vCPU-hours."]}}